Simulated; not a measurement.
{"material": "amorphous Sb₅₆Te₄₄", "family": "selector and phase-change alloys", "design": {"base": "Te", "second": "Sb", "second_percent": 56, "third": null, "third_percent": 0, "fourth": null, "fourth_percent": 0}, "nominal_atomic_percent": {"Sb": 56.0, "Te": 44.0}, "method": "One cell of this glass, which learned potentials quenched from the melt and DFT then relaxed. One cell's values scatter about the glass's. The melts were cooled under a load, which was chosen to bring six trial glasses near their measured densities. So fast a quench leaves more disorder than a real glass has, and the composition may really crystallise or unmix. The cells were relaxed in r²SCAN+rVV10 at one k-point, without spin, first by VASP and then more tightly by our DFT code, which moved this cell's atoms by up to 0.10 Å. The density, the neighbours, the spectrum and HSE06's levels are our DFT code's, of the cells as it left them. The moduli, the formation energy and any dielectric constant are VASP's, of the cells as VASP had left them. A cell counts as relaxed if no force is over 0.15 eV/Å. A learned potential proposes how the ions follow a strain or a field, and directions in which it slides are pinned. That can leave one cell's modulus a fifth too high. The moduli are Voigt's averages, an upper bound. Neighbours are counted within 0.4 Å of the sum of their covalent radii but not across four-membered rings, and their means are over the atoms. The mean bond length averages each kind of bond's median. The formation energy is from the elements' crystals and molecules, whose runs had their own cutoff and k-meshes, with no correction. The electrons' responses are plain r²SCAN's. The spectrum is our DFT code's, of independent electrons on a 2×2×2 mesh, with the empty bands raised by HSE06's shift. Tauc's line is fitted where α is 100,000 to 400,000 per cm. The index is at 1550 nm, from that spectrum alone. The index leaves out the defects' absorption, below the Tauc gap or under 0.25 eV in r²SCAN. A nearly gapless cell's index can be a fifth from the others'. In plain r²SCAN this cell's gap is 0.31 eV at Γ, but 0.12 eV on the spectrum's mesh, so a gap at Γ overstates its band gap.", "check_against_measurements": {"summary": "Against measurements on chalcogenide films and glasses, this method's mean error, and its root-mean-square error in a change, were: density 3% low and 4% (32 cases, and 1 with no value); Young's modulus 14% low and 20% (32 cases); index 7% high and 11% (18 cases); dielectric constant κ 4% high and 24% (8 cases, and 2 with no value); Tauc gap 22% low and 29% (27 cases). Over amorphous materials of all sorts, they were 1% high and 2% for 50 bond lengths, and 1% high and 13% for 53 coordination numbers. Between like materials the Tauc gap did no better than predicting no change. There were too few cases to judge dielectric constant κ. No formation energy or thermal conductivity was compared. The check didn't have our DFT code's relaxation, spectra and levels, so the errors with those are untested.", "properties": {"density": {"bar": "met", "least_change_taken_as_resolved": "10%"}, "Young's modulus": {"bar": "missed, with an error in a change of 20%, against a bar of 13% and 44% for predicting no change", "least_change_taken_as_resolved": "22%"}, "refractive index": {"bar": "missed, with an error in a change of 11%, against a bar of 3.5% and 22% for predicting no change", "least_change_taken_as_resolved": "13%"}, "mean bond length": {"bar": "missed, with an error in a change of 2.7% among films, against a bar of 2% and 22% for predicting no change", "least_change_taken_as_resolved": "4%"}, "mean coordination number": {"bar": "missed, with an error in a change of 13% (15% among films), against a bar of 10% and 69% for predicting no change", "least_change_taken_as_resolved": "17%"}}, "failed": {"Tauc gap, between like materials": "an error in a change of 29%, against a bar of 9% and 24% for predicting no change"}}, "atoms_in_the_cell": {"Sb": 56, "Te": 44}, "density_g_per_cm3": 6.066, "youngs_modulus_gpa": null, "mean_coordination": 2.72, "mean_bond_length_angstrom": 2.889, "formation_energy_ev_per_atom": 0.044, "refractive_index": 5.63, "tauc_gap_ev": 0.377, "bulk_modulus_gpa": null, "shear_modulus_gpa": null, "hse06_gap_between_levels_at_gamma_ev": 0.483, "failures": ["It gave no response to a field. As VASP had left it, its gap in r²SCAN is under 0.25 eV, which is too narrow for a finite field."], "structure_from_the_learned_potential": {"cubic_cell_side_angstrom": 14.884, "positions_angstrom": {"Sb": [[0.773, 9.942, 14.656], [1.304, 6.123, 4.494], [9.762, 13.603, 14.74], [10.198, 5.758, 6.723], [13.766, 5.129, 8.949], [4.007, 14.718, 3.315], [14.381, 13.636, 3.873], [6.421, 3.03, 5.974], [4.329, 10.945, 1.704], [1.694, 13.914, 6.634], [9.839, 3.736, 8.722], [4.476, 9.896, 8.497], [2.673, 2.639, 0.195], [14.741, 1.244, 8.358], [8.721, 1.172, 11.577], [0.127, 10.019, 4.126], [13.408, 1.263, 12.775], [11.904, 13.186, 7.38], [9.203, 10.839, 6.981], [3.68, 14.005, 8.763], [0.41, 5.658, 11.456], [11.245, 1.824, 2.16], [11.757, 11.426, 12.968], [6.942, 6.787, 13.114], [2.912, 8.943, 12.767], [2.745, 3.938, 10.89], [5.334, 12.332, 7.061], [7.084, 3.732, 1.148], [0.802, 4.807, 1.955], [10.283, 8.044, 10.422], [3.847, 8.955, 5.038], [10.793, 10.8, 3.603], [12.313, 2.551, 9.708], [7.743, 7.276, 4.534], [8.405, 13.246, 12.066], [2.729, 11.553, 10.046], [0.892, 0.542, 2.031], [8.522, 1.529, 7.37], [10.991, 8.964, 14.341], [3.861, 0.497, 13.533], [13.602, 7.489, 4.41], [3.516, 5.245, 7.695], [14.245, 14.207, 14.779], [11.48, 4.636, 12.904], [13.213, 0.439, 5.946], [14.076, 9.376, 9.995], [7.809, 12.763, 8.616], [6.097, 4.07, 10.314], [6.671, 10.644, 10.189], [10.801, 1.763, 5.056], [3.969, 4.726, 13.426], [12.22, 13.876, 1.908], [11.068, 5.032, 2.542], [7.666, 13.088, 3.254], [0.57, 11.267, 8.157], [4.084, 2.374, 7.548]], "Te": [[9.715, 5.641, 0.06], [12.954, 10.697, 1.728], [2.138, 12.285, 0.539], [2.421, 1.567, 5.369], [5.24, 9.638, 14.262], [6.072, 2.23, 13.208], [8.62, 9.126, 12.587], [6.909, 8.108, 1.947], [8.917, 11.161, 1.177], [14.589, 11.313, 12.382], [1.847, 1.328, 11.506], [4.377, 6.0, 5.047], [8.596, 5.093, 11.416], [2.461, 8.381, 2.573], [1.911, 6.634, 14.1], [12.82, 10.743, 6.022], [1.609, 7.766, 9.971], [14.022, 13.562, 9.508], [6.201, 14.866, 5.127], [12.241, 4.304, 5.438], [12.487, 7.483, 8.004], [1.432, 8.769, 6.543], [5.576, 13.512, 1.055], [8.45, 4.39, 3.751], [7.225, 10.378, 4.991], [13.631, 6.808, 1.644], [6.616, 1.269, 9.541], [0.737, 4.394, 6.898], [14.231, 2.665, 3.112], [10.124, 13.544, 4.835], [11.167, 10.791, 10.213], [5.09, 7.175, 11.031], [8.496, 0.623, 1.673], [4.554, 2.698, 2.376], [5.624, 12.846, 11.876], [14.099, 3.732, 13.934], [8.256, 8.503, 8.347], [5.269, 5.924, 1.542], [10.863, 0.02, 10.044], [12.7, 7.428, 12.572], [3.102, 12.116, 4.733], [10.483, 7.796, 3.716], [10.797, 1.728, 13.815], [6.695, 5.289, 7.804]]}}, "structure_relaxed_by_dft": {"cubic_cell_side_angstrom": 15.042, "positions_angstrom": {"Sb": [[0.772, 9.989, 14.767], [1.821, 5.944, 3.901], [9.741, 13.739, 14.871], [10.175, 5.86, 6.85], [13.518, 5.325, 9.397], [4.001, 0.027, 3.454], [14.427, 13.803, 4.043], [6.393, 3.107, 6.102], [4.408, 11.216, 1.63], [1.689, 14.03, 6.72], [9.799, 3.783, 8.755], [4.506, 9.969, 8.542], [2.742, 2.463, 0.157], [14.685, 1.712, 8.24], [8.301, 1.242, 11.822], [0.101, 9.864, 4.155], [13.495, 1.071, 12.968], [12.154, 13.446, 7.758], [9.38, 10.965, 7.147], [3.744, 14.076, 8.805], [0.387, 5.773, 11.619], [11.22, 1.746, 2.308], [12.021, 11.635, 12.967], [7.296, 7.059, 13.335], [3.006, 9.049, 12.949], [2.577, 3.886, 11.041], [5.34, 12.38, 7.089], [7.355, 3.968, 1.132], [0.659, 4.759, 1.552], [10.54, 8.147, 10.476], [3.997, 9.084, 4.956], [11.121, 11.067, 3.502], [12.208, 2.491, 9.769], [8.147, 7.413, 4.525], [8.463, 13.407, 12.111], [2.78, 11.651, 10.104], [0.814, 0.599, 2.235], [8.363, 1.535, 7.581], [11.266, 9.219, 14.458], [3.808, 0.157, 13.65], [14.294, 7.118, 4.396], [3.602, 5.529, 7.457], [14.311, 14.35, 0.135], [11.465, 4.524, 13.032], [13.179, 0.501, 6.032], [14.497, 9.3, 10.106], [7.752, 12.754, 8.754], [6.024, 4.332, 10.745], [6.705, 10.564, 10.305], [10.731, 1.789, 5.189], [3.891, 4.623, 13.536], [12.216, 14.027, 2.096], [11.18, 5.258, 2.58], [7.81, 13.247, 3.423], [0.608, 11.284, 8.261], [3.972, 2.645, 7.585]], "Te": [[9.807, 5.756, 15.037], [13.253, 10.605, 1.637], [2.032, 12.334, 0.645], [2.255, 1.632, 5.574], [5.275, 9.892, 14.332], [6.097, 1.864, 13.547], [8.88, 9.362, 12.622], [7.294, 8.215, 1.871], [8.96, 11.41, 1.259], [14.837, 11.54, 12.633], [1.859, 1.222, 11.641], [5.121, 6.462, 5.155], [8.65, 5.302, 11.412], [2.748, 8.255, 2.502], [2.09, 6.666, 14.343], [13.012, 10.69, 5.883], [1.804, 7.563, 9.951], [14.298, 13.469, 9.631], [6.238, 0.171, 5.198], [12.087, 4.331, 5.428], [12.885, 7.796, 8.171], [1.64, 8.712, 6.481], [5.493, 13.817, 1.154], [8.514, 4.453, 3.703], [7.61, 10.424, 4.996], [13.703, 6.801, 1.588], [6.427, 1.388, 9.68], [0.285, 4.354, 7.463], [14.38, 2.799, 3.191], [10.024, 13.609, 5.182], [11.585, 10.81, 10.281], [5.222, 7.242, 11.387], [8.569, 0.595, 1.715], [4.564, 2.861, 2.274], [5.74, 12.872, 12.049], [14.093, 3.664, 13.894], [8.422, 8.593, 8.508], [5.555, 6.148, 1.377], [10.826, 15.037, 9.759], [12.894, 7.529, 12.813], [2.895, 12.495, 4.683], [10.851, 7.97, 3.612], [10.85, 1.713, 13.846], [6.409, 5.383, 8.154]]}}, "structure_as_vasp_had_left_it": {"cubic_cell_side_angstrom": 15.038, "positions_angstrom": {"Sb": [[0.764, 9.997, 14.762], [1.831, 5.964, 3.898], [9.77, 13.736, 14.861], [10.171, 5.895, 6.826], [13.526, 5.304, 9.407], [4.002, 0.013, 3.479], [14.448, 13.79, 4.04], [6.381, 3.152, 6.107], [4.424, 11.2, 1.626], [1.666, 13.997, 6.748], [9.817, 3.807, 8.744], [4.49, 9.961, 8.547], [2.733, 2.454, 0.174], [14.716, 1.688, 8.236], [8.307, 1.243, 11.821], [0.088, 9.882, 4.171], [13.552, 1.07, 12.91], [12.134, 13.428, 7.726], [9.373, 10.975, 7.14], [3.727, 14.076, 8.842], [0.396, 5.749, 11.646], [11.261, 1.771, 2.291], [12.001, 11.644, 12.964], [7.299, 7.038, 13.336], [2.996, 9.062, 12.909], [2.573, 3.84, 11.048], [5.326, 12.387, 7.104], [7.273, 3.926, 1.164], [0.671, 4.771, 1.541], [10.543, 8.132, 10.483], [3.991, 9.116, 4.974], [11.089, 11.054, 3.497], [12.217, 2.487, 9.755], [8.113, 7.417, 4.512], [8.465, 13.396, 12.098], [2.763, 11.634, 10.13], [0.847, 0.609, 2.24], [8.371, 1.561, 7.558], [11.268, 9.217, 14.458], [3.811, 0.104, 13.705], [14.281, 7.122, 4.394], [3.528, 5.488, 7.462], [14.36, 14.357, 0.108], [11.454, 4.488, 12.999], [13.191, 0.497, 6.021], [14.487, 9.286, 10.122], [7.753, 12.769, 8.766], [6.019, 4.304, 10.745], [6.705, 10.556, 10.301], [10.744, 1.809, 5.178], [3.898, 4.612, 13.538], [12.247, 14.031, 2.06], [11.165, 5.265, 2.551], [7.809, 13.275, 3.415], [0.598, 11.275, 8.258], [3.971, 2.609, 7.6]], "Te": [[9.794, 5.709, 15.007], [13.246, 10.619, 1.628], [2.033, 12.341, 0.666], [2.261, 1.602, 5.568], [5.271, 9.879, 14.312], [6.075, 1.86, 13.541], [8.874, 9.355, 12.624], [7.31, 8.21, 1.838], [8.975, 11.401, 1.25], [14.827, 11.551, 12.622], [1.833, 1.178, 11.676], [5.122, 6.494, 5.187], [8.658, 5.307, 11.372], [2.725, 8.304, 2.512], [2.093, 6.673, 14.338], [12.991, 10.672, 5.93], [1.811, 7.538, 9.954], [14.269, 13.466, 9.631], [6.262, 0.169, 5.207], [12.097, 4.353, 5.418], [12.871, 7.777, 8.176], [1.621, 8.713, 6.492], [5.514, 13.812, 1.15], [8.501, 4.46, 3.712], [7.593, 10.451, 4.98], [13.695, 6.811, 1.577], [6.427, 1.38, 9.663], [0.288, 4.351, 7.443], [14.393, 2.807, 3.202], [10.042, 13.618, 5.165], [11.587, 10.803, 10.273], [5.209, 7.235, 11.392], [8.597, 0.619, 1.699], [4.535, 2.882, 2.314], [5.731, 12.865, 12.062], [14.094, 3.658, 13.898], [8.413, 8.598, 8.502], [5.529, 6.163, 1.377], [10.804, 0.002, 9.733], [12.904, 7.545, 12.776], [2.916, 12.474, 4.705], [10.841, 7.987, 3.605], [10.872, 1.682, 13.802], [6.365, 5.403, 8.157]]}}, "notes_on_the_results": {"why_null": "Values of youngs_modulus_gpa, bulk_modulus_gpa and shear_modulus_gpa that aren't known to be sound are left out."}, "run_times": ["melt and quench on a learned NEP in LAMMPS, and an anneal on PET-MAD-S 1.6, 6 runs (100 atoms): 803 to 1,059 s each on 4 vCPUs (Intel Xeon).", "r²SCAN+rVV10 relaxation in our DFT code, 6 runs (100 atoms): 76 to 260 s each on 8 vCPUs (AMD EPYC, Intel Xeon).", "r²SCAN optical spectrum and HSE06 levels in our DFT code, 6 runs (100 atoms): 119 to 449 s each on 16 vCPUs (AMD EPYC, Intel Xeon)."]}